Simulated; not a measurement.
{"formula": "SrSn2Bi2", "space_group": "P2_1/m", "property": "band gap", "method": {"name": "HSE06, without phonons or spin–orbit coupling, but for the values that name the coupling", "program": "dft", "known_error": "In our tests HSE06 closed several narrow gaps, of up to 0.3 eV, and an optical one of 0.75 eV. A zero can also be false where the real crystal has a lower symmetry."}, "caution": "The crystal's structure or ground state is in some doubt; see the notes after the results.", "structure": {"cell": {"a": 5.311, "b": 4.535, "c": 13.318, "beta": 101.08}, "sites": [["Sr", "2e", 0.1227, 0.25, 0.2947], ["Sn", "2e", 0.5354, 0.25, 0.1043], ["Sn", "2e", 1.0865, 0.25, 0.9303], ["Bi", "2e", 0.3931, 0.25, 0.7322], ["Bi", "2e", 0.6989, 0.25, 0.487]], "relaxed_in": "r²SCAN+rVV10", "starting_structure": "a calculated one from the Alexandria database"}, "values": {"band_gap_eV": 0.0, "band_gap_with_spin_orbit_eV": 0.0}, "ground_state": {"method": "r²SCAN+rVV10", "program": "dft", "energy_above_hull_meV_per_atom": 90, "band_gap_eV": 0.0, "band_gap_with_spin_orbit_eV": 0.0, "magnetic_order": "none"}, "notes_on_the_results": {"notes": ["When HSE06 is made self-consistent with spin–orbit coupling, there is still no gap.", "The remaining notes are on the crystal's structure and ground state.", "The crystal's relaxation moved far from the starting structure.", "Another structure of this formula, one built by analogy with a form of SrSn₂As₂, in space group R-3m, lies 34 meV per atom below the crystal."]}, "run_times": {"this_property": ["HSE06 single point with band energies (10 atoms, 50 k-points, bands at 11 k-points): 31 s on 16 vCPUs (AMD EPYC).", "r²SCAN+SOC single point with band energies (10 atoms, 80 k-points, with a search for the band edges over many further k-points): 22 s on 16 vCPUs (AMD EPYC).", "HSE06+SOC single point with band energies (10 atoms, 50 k-points, bands at 5 k-points): 2.7 min on 32 vCPUs (AMD EPYC).", "r²SCAN single point (10 atoms, 32 k-points): 9 s on 4 vCPUs (AMD EPYC).", "r²SCAN single point (10 atoms, 288 k-points): 14 s on 16 vCPUs (AMD EPYC).", "r²SCAN single point with band energies (10 atoms, 140 k-points, bands at 190 k-points): 21 s on 16 vCPUs (AMD EPYC).", "Together these used 1.8 vCPU-hours."]}}